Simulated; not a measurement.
{"formula": "SrPt3Ga6", "space_group": "P2_1/m", "property": "orbital make-up of the electronic states", "method": {"name": "r²SCAN, with Löwdin's projections of the states", "program": "our DFT code", "known_error": "In our tests on 61 crystals, our DFT code and VASP agreed within 0.05 eV on a centre and 1 point on a share nine times in ten, but another choice of orbitals often changes a share by 10 to 60% of itself, and typically moves a centre by 0.1 eV, or by 0.3 for an early metal's d and 0.7 for a metal's p."}, "notes": ["Our DFT code projects the states on free atoms' orbitals, made orthogonal by Löwdin's method, and our own script averages over energy, so counts and shares are approximate.", "A shell's centre is the mean energy of the middle 80% of its filled states, over all its element's atoms, and its marks are the means around their 10% and 90% points. Its count includes its share of the bonds, so a formally empty shell has one too.", "Energies are from the Fermi level, and states are counted down to −12 eV, or −17 for Ga 4s and Ga 4p. A shell may have gaps between its marks, so its centre is a mean and needn't be a level. Weight in a distant band can pull a mark far out, and the centre too.", "Densities of states are of both spins, and are converged to about 5%, except beside narrow peaks and in dips. Those at the Fermi level are averaged over about 0.1 eV, so beside a steep edge they take in its tail.", "The rest of the states lies in shells that aren't named, such as most elements' outer s, or in no orbital, as between the atoms. Most metals' empty p shells aren't projected on, so their neighbours' counts and shares take in part of that weight.", "The empty d shell of Sr is projected on for the shares, and not for the counts.", "The d shell of Sr is wide enough to take in part of the neighbours' states, so its weight at the Fermi level can be too high.", "These states are calculated without spin–orbit coupling, which would split Pt 5d."], "structure": {"cell": {"a": 9.484, "b": 4.201, "c": 9.685, "beta": 97.47}, "sites": [["Sr", "2e", 0.215, 0.25, 0.08], ["Pt", "2e", 0.3486, 0.25, 0.4806], ["Pt", "2e", 0.6437, 0.25, 0.1376], ["Pt", "2e", 0.982, 0.25, 0.6995], ["Ga", "2e", 0.0817, 0.25, 0.4551], ["Ga", "2e", 0.258, 0.25, 0.7187], ["Ga", "2e", 0.5202, 0.25, 0.8901], ["Ga", "2e", 0.5695, 0.25, 0.371], ["Ga", "2e", 0.706, 0.25, 0.6656], ["Ga", "2e", 0.9105, 0.25, 0.1849]], "relaxed_in": "r²SCAN", "starting_structure": "a calculated one from the Alexandria database"}, "values": {"filled_shells": {"Pt 5d": {"electrons_per_atom": 9.0, "centre_eV": -3.85, "lower_mark_eV": -5.7, "upper_mark_eV": -2.2}, "Ga 4s": {"electrons_per_atom": 1.2, "centre_eV": -6.46, "lower_mark_eV": -9.6, "upper_mark_eV": -1.6}, "Ga 4p": {"electrons_per_atom": 2.1, "centre_eV": -3.6, "lower_mark_eV": -8.1, "upper_mark_eV": -0.5}}, "states_at_the_fermi_level_per_eV_per_atom": 0.4, "mean_states_per_eV_per_atom_in_ranges_from_the_fermi_level": {"−1.5 to 0 eV": 0.4, "−0.3 to 0 eV": 0.43, "0 to 0.3 eV": 0.37, "0 to 1.5 eV": 0.3}, "shares_at_the_fermi_level_percent": {"Ga 4p": 58, "Pt 5d": 17, "Sr 4d": 11, "Ga 4s": 8, "the rest": 6}, "states_at_the_fermi_level_per_eV_per_atom_of_its_element": {"Sr 4d": 0.45, "Pt 5d": 0.23, "Ga 4s": 0.055, "Ga 4p": 0.39}}, "ground_state": {"method": "r²SCAN", "program": "our DFT code", "energy_above_hull_meV_per_atom": 48, "magnetic_order": "none"}, "notes_on_the_results": {"notes": ["Within 1.5 eV of the Fermi level the density of states, per eV and atom and averaged over about 0.1 eV, is highest (0.44) at −0.20 eV. Within 1.5 eV of the Fermi level it is lowest (0.22) at +0.75 eV."]}, "run_times": {"this_property": ["Our DFT code, r²SCAN single point with density of states, 2 runs (20 atoms, 144 k-points, 784-point k-mesh for the density of states): 3.1 to 3.7 min each on 16 vCPUs (Intel Xeon).", "Of these, the runs added for the analysis of the shells (methods run: r²SCAN) used 50 vCPU-minutes.", "Of these, the runs added for the analysis of the Fermi level (methods run: r²SCAN) used 59 vCPU-minutes.", "A calculation may also rest on runs that weren't added for it."]}}